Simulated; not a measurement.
{"material": "amorphous Fe₃₉Co₃₁B₂₀Al₁₀", "nominal_atomic_percent": {"Al": 10.0, "B": 20.0, "Co": 31.0, "Fe": 39.0}, "how_its_cells_were_made": "The learned potential PET-OMat-S 1.0 cooled 4 melts of about 100 atoms (starting temperature 2600 to 3000 K) at 72 to 81 K/ps, with its pressure corrected to DFT's, to 45% of their starting temperature, and then to 300 K in a few ps. VASP, in r²SCAN at one k-point, with collinear spin from a ferromagnetic start, then relaxed each glass's atoms and volume at 0 K. So fast a quench leaves more disorder than a real glass has, and the composition may really crystallise or unmix.", "cell": "Number 2 of 4. One cell's values scatter about the glass's.", "atoms_in_the_cell": {"Al": 10, "B": 20, "Co": 32, "Fe": 40}, "structure": {"method": "A learned potential's quench, relaxed in r²SCAN by VASP.", "cubic_cell_side_angstrom": 10.221, "positions_angstrom": {"Al": [[7.44, 9.78, 2.58], [4.99, 0.01, 1.53], [4.78, 2.85, 7.84], [2.94, 0.65, 8.51], [7.12, 9.65, 9.99], [2.81, 8.9, 6.41], [0.2, 5.19, 7.84], [9.11, 7.81, 8.21], [8.47, 1.67, 6.2], [0.97, 6.16, 3.79]], "B": [[8.87, 4.08, 6.36], [2.72, 9.52, 2.7], [4.11, 4.29, 9.55], [7.39, 3.97, 9.06], [0.4, 0.98, 5.49], [1.9, 3.89, 4.47], [7.16, 7.56, 2.89], [8.69, 7.66, 5.84], [10.03, 6.68, 1.93], [1.69, 2.03, 1.26], [5.04, 9.46, 7.96], [3.86, 1.67, 4.73], [5.53, 10.2, 5.0], [7.17, 7.99, 6.73], [8.48, 3.69, 2.73], [9.64, 9.33, 2.21], [5.72, 6.71, 6.72], [4.93, 6.86, 4.81], [8.91, 5.78, 0.85], [5.02, 2.43, 1.73]], "Co": [[2.29, 1.0, 6.17], [3.27, 2.53, 0.07], [7.69, 5.93, 6.92], [9.29, 3.09, 8.32], [6.1, 7.88, 1.19], [7.12, 3.54, 7.14], [3.64, 10.02, 4.39], [3.82, 8.08, 1.75], [3.49, 6.65, 6.07], [9.37, 5.79, 5.31], [0.78, 1.19, 9.88], [6.51, 3.83, 2.34], [5.27, 8.58, 6.1], [1.86, 6.92, 7.9], [3.3, 3.24, 5.85], [4.58, 0.7, 6.64], [7.8, 2.02, 3.64], [8.43, 5.63, 9.18], [9.08, 0.21, 8.68], [0.61, 7.54, 5.97], [1.23, 8.13, 2.09], [5.49, 8.56, 3.58], [0.49, 1.23, 7.54], [4.48, 6.3, 0.01], [5.2, 0.87, 9.26], [5.63, 1.16, 3.42], [1.72, 5.22, 5.97], [4.17, 4.35, 1.52], [8.94, 0.64, 0.94], [6.98, 9.95, 7.46], [3.42, 5.02, 7.78], [3.39, 5.27, 4.05]], "Fe": [[5.77, 5.24, 8.4], [0.1, 9.09, 0.14], [5.76, 3.3, 10.15], [7.49, 9.49, 5.08], [2.66, 10.14, 0.64], [1.19, 9.36, 4.36], [1.63, 1.91, 4.08], [6.73, 5.63, 0.63], [9.93, 3.81, 4.17], [4.17, 7.45, 8.11], [10.0, 2.34, 2.15], [6.53, 7.51, 8.75], [0.64, 3.13, 6.19], [1.0, 0.33, 2.18], [0.36, 6.58, 10.08], [2.05, 3.1, 8.14], [8.37, 3.58, 0.6], [5.45, 6.01, 2.89], [3.32, 1.53, 2.49], [7.39, 4.22, 4.66], [2.28, 5.1, 9.91], [6.92, 1.66, 1.23], [6.97, 6.86, 4.82], [2.56, 6.14, 1.84], [0.06, 4.71, 1.87], [4.68, 3.39, 3.76], [6.01, 2.23, 5.56], [5.27, 4.82, 5.84], [3.1, 7.7, 3.95], [9.61, 9.55, 6.33], [9.46, 0.47, 3.9], [8.26, 5.76, 2.85], [4.59, 8.87, 9.84], [8.49, 7.82, 1.16], [7.36, 1.8, 8.96], [0.63, 3.51, 10.14], [1.1, 9.14, 8.22], [9.2, 8.0, 3.77], [2.05, 3.73, 2.37], [2.39, 7.8, 9.99]]}}, "density": {"method": "The volume that VASP's r²SCAN gave after the learned potential's quench.", "known_error": "Against 31 measured amorphous metals it was 3% high on average, and its root-mean-square error in a change was 9%.", "g_per_cm3": 7.16}}